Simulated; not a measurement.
{"formula": "C8H6O5Zn", "space_group": "C2/c", "property": "electric field gradients and quadrupole couplings", "method": {"name": "r²SCAN+rVV10", "program": "dft", "known_error": "In our tests on 74 crystals, 83 quadrupole couplings of various elements lay typically 10% from the measured ones, and within 25% four times in five, though small ones can be far off."}, "notes": ["The gradients are for atoms at rest. Vzz is the tensor's principal value of largest size. A coupling is the size of eQVzz/h, for the isotope's tabulated quadrupole moment Q (Stone, IAEA, INDC(NDS)-0833, 2021). A site's number counts its element's sites in the structure's order.", "Our tests had no ²H. Where water or a CH₃, NH₃ or NH₄ group turns, a measured coupling is an average, and can be far smaller.", "The remaining notes are on the crystal's structure and ground state.", "The gap in r²SCAN+rVV10 is typically 20 to 30% too narrow, by our tests."], "values": {"sites": {"Zn": {"Vzz_1e21_V_per_m2": -5.55, "asymmetry": 0.5, "Vzz_axis": "at 18° to its shortest bond (to O)", "isotope": "67Zn", "quadrupole_coupling_size_MHz": 16.4, "highest_NQR_line_MHz": 4.7}, "H1": {"Vzz_1e21_V_per_m2": 3.2, "asymmetry": 0.14, "isotope": "2H", "quadrupole_coupling_size_MHz": 0.221, "highest_NQR_line_MHz": 0.174}, "H2": {"Vzz_1e21_V_per_m2": 2.85, "asymmetry": 0.05, "isotope": "2H", "quadrupole_coupling_size_MHz": 0.197, "highest_NQR_line_MHz": 0.15}, "H3": {"Vzz_1e21_V_per_m2": 2.85, "asymmetry": 0.04, "isotope": "2H", "quadrupole_coupling_size_MHz": 0.197, "highest_NQR_line_MHz": 0.149}, "C1": {"Vzz_1e21_V_per_m2": 3.95, "asymmetry": 0.46}, "C2": {"Vzz_1e21_V_per_m2": 2.55, "asymmetry": 0.55}, "C3": {"Vzz_1e21_V_per_m2": 3.32, "asymmetry": 0.09}, "C4": {"Vzz_1e21_V_per_m2": 3.4, "asymmetry": 0.1}, "O1": {"Vzz_1e21_V_per_m2": -14.6, "asymmetry": 0.5, "isotope": "17O", "quadrupole_coupling_size_MHz": 9.02, "highest_NQR_line_MHz": 2.59}, "O2": {"Vzz_1e21_V_per_m2": -14.3, "asymmetry": 0.54, "isotope": "17O", "quadrupole_coupling_size_MHz": 8.86, "highest_NQR_line_MHz": 2.53}, "O3": {"Vzz_1e21_V_per_m2": -11.1, "asymmetry": 0.8, "isotope": "17O", "quadrupole_coupling_size_MHz": 6.86, "highest_NQR_line_MHz": 1.88}}}, "structure": {"cell": {"a": 17.934, "b": 6.446, "c": 6.862, "beta": 92.5}, "sites": [["Zn", "4e", 0, 0.1897, 0.25], ["H", "8f", 0.0231, 0.4095, 0.848], ["H", "8f", 0.1392, 0.4626, 0.0701], ["H", "8f", 0.233, 0.1046, 0.3661], ["C", "8f", 0.1024, 0.0851, 0.9257], ["C", "8f", 0.1787, 0.1708, 0.9632], ["C", "8f", 0.1879, 0.3709, 0.0388], ["C", "8f", 0.2411, 0.0503, 0.9245], ["O", "4e", 0, 0.4959, 0.25], ["O", "8f", 0.0459, 0.193, 0.9653], ["O", "8f", 0.0972, 0.0947, 0.3525]], "relaxed_in": "r²SCAN+rVV10", "starting_structure": "a measured one from the Crystallography Open Database"}, "ground_state": {"method": "r²SCAN+rVV10", "program": "dft", "energy_above_hull_meV_per_atom": 148, "magnetic_order": "none"}, "run_times": {"this_property": ["r²SCAN+rVV10 single point with electric field gradients (40 atoms, 120 k-points): 15 s on 16 vCPUs (AMD EPYC)."]}}